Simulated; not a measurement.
{"conductor": "Mo (bcc)", "grain_boundary": "asymmetric 35.4° boundary (1 -4 1)/(-11 -4 5) (Σ27)", "guest": "C", "series": ["One C atom in each repeat of the asymmetric 35.4° boundary (1 -4 1)/(-11 -4 5) (Σ27) of Mo (bcc)"], "method_of_the_energies": "Plane-wave PAW DFT in our DFT code, at 0 K, without vibrations or spin–orbit coupling. The periodic cell has 250 atoms, and two boundaries about 16 Å apart, which an inversion makes alike. r²SCAN relaxed its atoms (to 0.015 eV/Å, on a coarser mesh, and without the program's test for saddles) and its third vector. The energies are single points on a mesh of 16 k-points in the whole zone, in a single layer along the normal, with a Gaussian smearing of 0.15 eV extrapolated to none, and with the search for lower electronic states on. Those in PBEsol and RPBE are on r²SCAN's structures, scaled evenly to each method's own bulk volume. The plane waves fade out smoothly around 540 eV in r²SCAN, 510 eV in PBEsol and 510 eV in RPBE. The segregation energy is the cost of moving the guest to the boundary from the perfect crystal, so a negative one favours the boundary. In the perfect crystal the guest has the lowest of 2 forms that r²SCAN relaxed, in holes that a learned potential proposed or in an atom's place. That cell is fixed, and has 144 sites and 64 k-points. Any of the host's atoms that are gained or lost count at the bulk's energy. The clean boundary has the same cutoffs and k-points.", "method_of_the_resistance": "Landauer transmission at zero bias between two semi-infinite perfect crystals, from plane-wave PAW DFT in our DFT code, in r²SCAN, PBEsol and LAK (the meta-GGA of Lebeda, Aschebrock and Kümmel), all on one structure. The junction's potential comes from a slab of 367 atoms, with about 15 Å or more of each crystal, k-points that span 38 Å or more, a Gaussian smearing of 0.1 eV and no search for lower electronic states. Each crystal's potential comes from a bulk run of its own. The plane waves fade out smoothly around 540 eV in r²SCAN, 510 eV in PBEsol and 570 eV in LAK. The conductance per area, G, is averaged over the electrons' energies at 300 K, with the atoms at rest, and is summed over 42 inequivalent k-points in r²SCAN, on a fixed mesh of 10×8. With G₁ and G₂ the perfect crystals' ballistic conductances, the specific resistance is 1/G − (1/G₁ + 1/G₂)/2, a formula that takes the arriving electrons' directions to be randomised. 1 fΩ m² is 10⁻¹⁵ Ω m². The junction is one boundary of the periodic cell, cut midway to the next on each side, and not relaxed again. The program's second, refined self-consistent run was left out.", "structure_found_by": "The clean boundary is the lowest that r²SCAN relaxed after a search on learned potentials. The learned potential PET-MAD relaxed one C atom in each of 211 of the boundary's holes, which gave 67 unlike sites that lie within 4 Å of its plane and beside a disturbed atom. This series takes that potential's three lowest, and others spread evenly over its ranks. This one was number 28 from the lowest, and r²SCAN relaxed it, with no annealing. The guests repeat with the cell.", "tests": "For three lone O and C atoms at such boundaries in Ru and Cu, finer meshes at the boundary changed the segregation energy by at most 0.025 eV (2.5%). A finer sum over k-points, with 15 Å of each crystal in place of 11, changed the added resistance by at most 3% of itself. Thicker grains weren't tested with a guest. Without one, grains about 1.7 times as thick changed the resistance by 7% in MoSi2, by 4% in Cu and by under 2% in seven other conductors. On 15 ordered grain boundaries in 11 conductors, 25 Å of each crystal in the slab changed the resistance by at most 0.5%. As a second code, SIESTA with TBtrans repeated 21 of our smaller general boundaries and faults in PBEsol, on the same structures and by the same formula. Of those, 9 had guests, and all were drawn at random. Our DFT code's whole resistance differed from SIESTA's by a median 0.9%, and by at most 19%.", "lab_check": "We found no usable measurement of what a known amount of an impurity adds to a boundary's resistance. On elemental metals' clean boundaries this method missed its lab check, as in earlier studies, since real polycrystals resisted up to several times as much. These energies haven't been compared with measurements.", "geometry": {"chosen": "At random, from the boundaries with unlike planes on the two sides that fit a small periodic cell, are turned by over 15° and lie over 10° from a symmetric one, leaving out those near Σ3 to Σ11. It stands for a general boundary, but isn't a draw from a real film's.", "lower grain": {"plane": "(1 -4 1)", "along_x": "[-1 -1 -3]"}, "upper grain": {"plane": "(-11 -4 5)", "along_x": "[-1 -1 -3]"}, "disorientation_deg": 35.4, "that_smallest_equivalent_rotation's_axis_from_the_boundary's_normal_deg": 18, "sigma": 27, "largest_strain_of_either_grain_in_the_plane_percent": 0.0, "r²SCAN_lattice_constants_A": [3.151, 3.151, 3.151]}, "guests_per_nm2": 0.79, "segregation_energy_eV": {"r²SCAN": -1.09, "PBEsol": -1.12, "RPBE": -1.04}, "resistance": {"r²SCAN": {"specific_resistance_fOhm_m2": 0.964, "conductance_per_fOhm_m2": 0.5604, "perfect_crystal's_ballistic_conductance_per_fOhm_m2": {"lower grain": 1.23, "upper grain": 1.21}, "percent_of_channels_reflected": {"lower grain": 54.4, "upper grain": 53.7}, "percent_that_must_reflect_for_want_of_a_channel_at_the_same_wavevector_of_this_cell": {"lower grain": 3.0, "upper grain": 2.0}, "change_in_the_resistance_on_every_other_k_point_percent": -0.9}, "PBEsol": {"specific_resistance_fOhm_m2": 0.929, "conductance_per_fOhm_m2": 0.5804, "perfect_crystal's_ballistic_conductance_per_fOhm_m2": {"lower grain": 1.27, "upper grain": 1.25}, "percent_of_channels_reflected": {"lower grain": 54.3, "upper grain": 53.6}, "percent_that_must_reflect_for_want_of_a_channel_at_the_same_wavevector_of_this_cell": {"lower grain": 3.0, "upper grain": 2.0}, "change_in_the_resistance_on_every_other_k_point_percent": -0.1}, "LAK": {"specific_resistance_fOhm_m2": 1.01, "conductance_per_fOhm_m2": 0.537, "perfect_crystal's_ballistic_conductance_per_fOhm_m2": {"lower grain": 1.19, "upper grain": 1.16}, "percent_of_channels_reflected": {"lower grain": 54.7, "upper grain": 53.9}, "percent_that_must_reflect_for_want_of_a_channel_at_the_same_wavevector_of_this_cell": {"lower grain": 4.0, "upper grain": 2.0}, "change_in_the_resistance_on_every_other_k_point_percent": -1.4}}, "its_range_across_methods_as_percent_of_their_mean": 8.5, "resistivity_that_one_such_boundary_across_a_line_every_10_nm_would_add_uOhm_cm": {"r²SCAN": 9.64, "PBEsol": 9.29, "LAK": 10.1}, "the_clean_boundary": {"r²SCAN_energy_J_m2": 2.17, "specific_resistance_fOhm_m2": {"r²SCAN": 0.944, "PBEsol": 0.908, "LAK": 0.996}}, "added_resistance": {"fOhm_m2": {"r²SCAN": 0.02, "PBEsol": 0.021, "LAK": 0.015}, "as_percent_of_the_clean": {"r²SCAN": 2.1, "PBEsol": 2.3, "LAK": 1.5}, "agreement": "Every method has the resistance rise.", "fOhm_m2_on_every_other_k_point": {"r²SCAN": 0.012, "PBEsol": 0.018, "LAK": 0.006}}, "the_boundary": {"about": "In r²SCAN, against the perfect crystal with as many atoms. An atom is disturbed if its dozen or so nearest neighbours lie, as a root mean square, over 0.27 Å from their places on either side. Those counts, the distances and the holes are of the host's atoms alone. A guest's neighbours reach to 1.25 times its shortest bond to another element, allowing for the atoms' sizes.", "guests": [{"height_over_the_boundary's_plane_A": 2.3, "neighbours_A": [["Mo", 2.0], ["Mo", 2.03], ["Mo", 2.1], ["Mo", 2.11], ["Mo", 2.15], ["Mo", 2.17]], "Voronoi_volume_A3": 9.3, "Bader_charge_e": -1.57}], "the_guest_in_the_bulk": {"sort": "an added atom", "neighbours_A": [["Mo", 1.95], ["Mo", 1.95], ["Mo", 2.18], ["Mo", 2.18], ["Mo", 2.18], ["Mo", 2.18]], "Voronoi_volume_A3": 9.2, "Bader_charge_e": -1.56}, "farthest_that_a_host_atom_moved_A": 0.45, "with_the_guests": {"repeat's_area_A2": 126.3, "excess_volume_A3_per_A2": 0.26, "disturbed_atoms_per_nm2": 29.3, "thickness_of_their_layer_A": 5.6, "change_in_pairs_within_3.8_A_per_nm2": {"Mo–Mo": -9.5}, "shortest_distances_A": {"Mo–Mo": {"here": 2.41, "in_the_bulk": 2.73}}, "roomiest_hole's_distance_to_its_atoms_A": {"here": 2.3, "in_the_bulk": 1.76}}, "clean": {"repeat's_area_A2": 126.3, "excess_volume_A3_per_A2": 0.23, "disturbed_atoms_per_nm2": 28.5, "thickness_of_their_layer_A": 4.8, "change_in_pairs_within_3.8_A_per_nm2": {"Mo–Mo": -9.5}, "shortest_distances_A": {"Mo–Mo": {"here": 2.41, "in_the_bulk": 2.73}}, "roomiest_hole's_distance_to_its_atoms_A": {"here": 2.3, "in_the_bulk": 1.76}}}, "structure": {"repeat_in_the_plane_A": [[10.4499, 0.0, 0.0], [0.475, 12.0915, 0.0]], "lower_crystal": {"fills_the_heights_below_A": 0.0, "vectors_A": [[-1.9, -4.0305, 0.0], [5.225, 0.0, 0.0], [-2.85, -1.1196, 0.7426]], "atoms_A": [["Mo", 7.837, 8.621, -0.371]]}, "atoms_between_A": [["Mo", 3.098, 3.474, 0.323], ["Mo", 8.325, 3.474, 0.33], ["Mo", 1.66, 11.531, 0.379], ["Mo", 6.887, 11.531, 0.383], ["Mo", 10.201, 7.496, 0.405], ["Mo", 4.978, 7.496, 0.406], ["Mo", 0.25, 2.352, 1.081], ["Mo", 5.473, 2.351, 1.082], ["Mo", 2.126, 6.386, 1.129], ["Mo", 7.354, 6.385, 1.137], ["Mo", 4.036, 10.401, 1.159], ["Mo", 9.26, 10.4, 1.164], ["Mo", 2.614, 1.229, 1.817], ["Mo", 7.839, 1.227, 1.821], ["Mo", 4.502, 5.269, 1.831], ["Mo", 9.727, 5.269, 1.835], ["Mo", 1.172, 9.286, 1.907], ["Mo", 6.4, 9.284, 1.911], ["Mo", 1.657, 4.155, 2.534], ["Mo", 6.885, 4.152, 2.535], ["Mo", 10.216, 0.11, 2.595], ["Mo", 4.994, 0.11, 2.596], ["Mo", 3.54, 8.167, 2.647], ["Mo", 8.765, 8.165, 2.662], ["Mo", 4.053, 3.037, 3.272], ["Mo", 9.28, 3.038, 3.275], ["Mo", 2.609, 11.073, 3.347], ["Mo", 7.834, 11.07, 3.365], ["Mo", 0.672, 7.056, 3.375], ["Mo", 5.901, 7.052, 3.382], ["Mo", 1.252, 1.91, 4.025], ["Mo", 6.478, 1.903, 4.028], ["Mo", 3.051, 5.957, 4.079], ["Mo", 8.27, 5.96, 4.103], ["Mo", 4.99, 9.928, 4.15], ["Mo", 10.205, 9.931, 4.159], ["Mo", 3.598, 0.809, 4.759], ["Mo", 5.403, 4.816, 4.761], ["Mo", 8.82, 0.81, 4.763], ["Mo", 0.182, 4.838, 4.767], ["Mo", 2.071, 8.786, 4.912], ["Mo", 7.296, 8.773, 4.943], ["Mo", 7.872, 3.84, 5.415], ["Mo", 2.645, 3.853, 5.423], ["Mo", 1.243, 11.793, 5.52], ["Mo", 6.458, 11.772, 5.54], ["Mo", 4.427, 7.626, 5.682], ["Mo", 9.637, 7.638, 5.718], ["Mo", 10.406, 2.58, 6.124], ["Mo", 5.177, 2.568, 6.127], ["Mo", 3.477, 10.51, 6.233], ["Mo", 8.676, 10.505, 6.276], ["Mo", 1.405, 6.363, 6.376], ["Mo", 6.569, 6.29, 6.435], ["Mo", 7.834, 2.139, 7.123], ["Mo", 2.607, 2.15, 7.124], ["Mo", 0.846, 9.781, 7.259], ["Mo", 6.02, 9.702, 7.31], ["Mo", 9.569, 0.158, 7.533], ["Mo", 4.345, 0.16, 7.54], ["Mo", 9.158, 5.099, 7.555], ["Mo", 3.958, 5.126, 7.571], ["Mo", 2.808, 7.857, 7.733], ["Mo", 7.905, 7.828, 7.806], ["Mo", 10.451, 2.911, 8.512], ["Mo", 5.243, 2.926, 8.516], ["Mo", 6.668, 0.431, 8.574], ["Mo", 1.446, 0.439, 8.576], ["Mo", 10.508, 7.809, 8.619], ["Mo", 3.408, 10.326, 8.924], ["Mo", 4.969, 7.92, 8.932], ["Mo", 8.628, 10.293, 8.956], ["Mo", 1.193, 5.59, 9.131], ["Mo", 6.351, 5.641, 9.154], ["Mo", 7.67, 3.391, 9.533], ["Mo", 2.453, 3.357, 9.54], ["C", 8.853, 8.246, 9.648], ["Mo", 9.051, 1.054, 9.892], ["Mo", 3.827, 1.071, 9.896], ["Mo", 0.584, 10.803, 10.043], ["Mo", 5.76, 10.827, 10.068], ["Mo", 2.04, 8.498, 10.27], ["Mo", 6.983, 8.534, 10.376], ["Mo", 8.672, 6.243, 10.397], ["Mo", 3.466, 6.199, 10.409], ["Mo", 10.043, 3.933, 10.777], ["Mo", 4.819, 3.929, 10.791], ["Mo", 0.999, 1.55, 11.072], ["Mo", 6.234, 1.566, 11.075], ["Mo", 8.122, 11.345, 11.327], ["Mo", 2.906, 11.348, 11.328], ["Mo", 9.604, 8.985, 11.465], ["Mo", 4.316, 9.031, 11.556], ["Mo", 0.61, 6.708, 11.692], ["Mo", 5.767, 6.704, 11.754], ["Mo", 7.198, 4.423, 11.987], ["Mo", 1.971, 4.413, 11.99], ["Mo", 8.607, 2.111, 12.276], ["Mo", 3.384, 2.114, 12.285], ["Mo", 10.506, 11.847, 12.532], ["Mo", 5.279, 11.866, 12.552], ["Mo", 1.5, 9.549, 12.767], ["Mo", 6.721, 9.561, 12.803], ["Mo", 8.15, 7.236, 12.979], ["Mo", 2.926, 7.233, 12.982], ["Mo", 9.567, 4.961, 13.212], ["Mo", 4.347, 4.95, 13.238], ["Mo", 0.531, 2.628, 13.497], ["Mo", 5.762, 2.63, 13.505], ["Mo", 1.96, 0.304, 13.773], ["Mo", 7.189, 0.311, 13.776], ["Mo", 9.097, 10.067, 14.011], ["Mo", 3.868, 10.07, 14.023], ["Mo", 10.519, 7.767, 14.222], ["Mo", 5.292, 7.766, 14.26], ["Mo", 1.489, 5.47, 14.46], ["Mo", 6.722, 5.465, 14.48], ["Mo", 8.137, 3.16, 14.724], ["Mo", 2.912, 3.159, 14.726], ["Mo", 9.561, 0.826, 14.99], ["Mo", 4.339, 0.831, 14.998], ["Mo", 1.02, 10.596, 15.243], ["Mo", 6.25, 10.601, 15.265], ["Mo", 2.44, 8.289, 15.49], ["Mo", 7.671, 8.285, 15.502]], "upper_crystal": {"fills_the_heights_above_A": 15.607, "vectors_A": [[-5.225, 0.0, 0.0], [-0.475, -12.0915, 0.0], [1.425, -2.3138, 0.2475]], "atoms_A": [["Mo", 7.667, 8.295, 15.483]]}}, "run_times": ["relaxations of the guest in the boundary's holes, on the learned potential PET-MAD (250 atoms): 528 s on 32 vCPUs (AMD EPYC).", "r²SCAN relaxation of the boundary with its guest, in our DFT code (250 atoms): 21 s on one H200.", "r²SCAN single points of the grains' perfect crystals, in our DFT code, 2 runs (1 atoms): 8 to 16 s each on one H200.", "r²SCAN relaxation of the clean boundary, in our DFT code (248 atoms): 13 s on one H200.", "relaxations of the guest in the perfect crystal's holes, on the learned potential PET-MAD (145 atoms): 44 s on 32 vCPUs (AMD EPYC).", "r²SCAN relaxation of the guest in the perfect crystal, in our DFT code, 2 runs (144 to 145 atoms): 14 to 24 s each on one H200.", "r²SCAN single point of the perfect supercell, in our DFT code, 2 runs (144 atoms): 8 to 79 s each on one H200.", "r²SCAN single point of the guest in the perfect crystal, in our DFT code (145 atoms): 89 s on one H200.", "PBEsol relaxation of the bulk, in our DFT code (1 atoms): 7 s on 16 vCPUs (AMD EPYC).", "PBEsol single point of the guest in the perfect crystal, in our DFT code (145 atoms): 55 s on one H200.", "PBEsol single point of the perfect supercell, in our DFT code (144 atoms): 38 s on one H200.", "RPBE relaxation of the bulk, in our DFT code (1 atoms): 9 s on 16 vCPUs (AMD EPYC).", "RPBE single point of the guest in the perfect crystal, in our DFT code (145 atoms): 60 s on one H100.", "RPBE single point of the perfect supercell, in our DFT code (144 atoms): 38 s on one H200.", "r²SCAN single point of the bicrystal with its guests, in our DFT code (250 atoms): 200 s on one H100.", "PBEsol single point of the bicrystal with its guests, in our DFT code (250 atoms): 100 s on one H200.", "PBEsol single points of the grains' perfect crystals, in our DFT code (1 atoms): 12 s on one H200.", "RPBE single point of the bicrystal with its guests, in our DFT code (250 atoms): 100 s on one H200.", "RPBE single points of the grains' perfect crystals, in our DFT code (1 atoms): 26 s on one H200.", "r²SCAN single point of the bicrystal, in our DFT code (248 atoms): 186 s on one H200.", "PBEsol single point of the bicrystal, in our DFT code (248 atoms): 91 s on one H200.", "RPBE single point of the bicrystal, in our DFT code (248 atoms): 102 s on one H200.", "r²SCAN transmission in our DFT code, 2 runs (366 to 367 atoms): 341 to 350 s each on one H200.", "PBEsol transmission in our DFT code, 2 runs (366 to 367 atoms): 328 to 330 s each on one H200.", "LAK transmission in our DFT code, 2 runs (366 to 367 atoms): 398 s each on one H200.", "r²SCAN relaxation of the boundary with its guests taken out again, in our DFT code (248 atoms): 22 s on one H200."]}